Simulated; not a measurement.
{"formula": "Y2PdSe", "space_group": "Cmcm", "property": "relaxed structure and formation energy", "method": {"name": "r²SCAN", "program": "dft", "known_error": "On compounds other than oxides and halides in our tests, it missed measured formation enthalpies by 0.06 eV per atom and volumes by 1.6% on average. Its competing phases and elements may have used any of our builds. Put on one zero, their energies agreed within 0.13 meV per atom in nine of ten, but about one magnetic run in fifty ended in another state."}, "notes": ["A learned potential took the relaxation's first steps, and DFT finished it. No distortion of lower symmetry was looked for, except any that an order of spins or orbitals brings, so the crystal may be unstable against one.", "The hull is built from a list of measured and predicted phases of these elements, in the same method. Most of those were relaxed by a learned potential and then loosely by DFT, which in a few left the potential's cell as it was.", "In our tests the cohesive energies of 22 transition metals missed by 0.4 eV per atom on average, and a compound carries its elements' errors in proportion.", "The states at the Fermi level are averaged over about 0.1 eV.", "A label such as Y1 counts that element's sites, in the structure's order.", "The formation energy is relative to hcp Y (ferromagnetic in r²SCAN, unlike the real metal; the moments lower that metal by about 40 meV per Y atom), fcc Pd (ferromagnetic in r²SCAN, unlike the real metal; the moments lower that metal by about 10 meV per Pd atom) and trigonal Se.", "Our list of phases has no other structure of this formula, so none was compared."], "values": {"formation_energy_eV_per_atom": -1.465, "energy_above_hull_meV_per_atom": 15, "cohesive_energy_eV_per_atom": 5.18, "band_gap_eV": 0.0, "states_at_fermi_level_per_eV_per_atom": 0.6, "unenhanced_sommerfeld_coefficient_mJ_per_K2_per_mol_of_atoms": 1.41, "density_g_per_cm3": 6.45, "volume_Å3_per_atom": 23.38, "magnetic_order": "none", "dimensions_of_bonding": 3, "is_polar": false, "nearest_neighbours_Å": {"Y–Se": 2.89, "Y–Pd": 2.91}, "neighbours": {"Y1": "6 Pd (4 at 2.91 and 2 at 3.13 Å), 1 Se at 2.93 Å and 2 Y at 3.59 Å", "Y2": "5 Se (4 at 2.89 and 1 at 2.90 Å) and 1 Pd at 3.08 Å", "Pd": "7 Y (4 at 2.91, 1 at 3.08 and 2 at 3.13 Å) and 2 Pd at 2.92 Å", "Se": "6 Y (4 at 2.89, 1 at 2.90 and 1 at 2.93 Å) [SeY₆ octahedron, angles 84 to 96°]"}, "lowest_mixture_of_other_formulas": [{"formula": "Y6PdSe5", "space_group": "C2/m", "share_of_atoms": 0.6, "formation_energy_eV_per_atom": -1.854, "structure_is_from": "Alexandria"}, {"formula": "YPd", "space_group": "Cmcm", "share_of_atoms": 0.4, "formation_energy_eV_per_atom": -0.921, "structure_is_from": "the Materials Project"}], "energy_above_that_mixture_meV_per_atom": 15}, "structure": {"cell": {"a": 3.878, "b": 22.729, "c": 4.244}, "sites": [["Y", "4c", 0, 0.0636, 0.25], ["Y", "4c", 0, 0.3204, 0.25], ["Pd", "4c", 0, 0.4558, 0.25], ["Se", "4c", 0, 0.1926, 0.25]], "relaxed_in": "r²SCAN", "before_relaxation": {"source": "a calculated one from the Alexandria database", "space_group": "Cmcm", "cell": {"a": 3.891, "b": 22.734, "c": 4.28}, "sites": [["Y", "4c", 0, 0.064, 0.25], ["Y", "4c", 0, 0.32, 0.25], ["Pd", "4c", 0, 0.4563, 0.25], ["Se", "4c", 0, 0.1925, 0.25]]}}, "notes_on_the_results": {"notes": ["Through its 1 Se, Y1 shares corners with 5 Y (Y–Se–Y 84 to 180°). Through its 5 Se, Y2 shares edges with 8 Y, and corners with 9 Y (Y–Se–Y 84 to 180°). That count leaves out Pd.", "The relaxed crystal is itself among the listed phases, one from Alexandria.", "No lower state came from starting with parallel or opposed spins. The first, coarse run had moments, which died in the relaxation."]}, "run_times": {"relaxation_and_ground_state": ["The learned potential PET-MAD, first guess at the structure, which DFT may not use (8 atoms): 7 s on 4 vCPUs (AMD EPYC).", "r²SCAN single point, 11 runs (8 atoms): from 13 s (200 k-points, light settings) to 39 s (243 k-points, spin-polarised, light settings) on 4 vCPUs (AMD EPYC), summing to 4.3 min.", "r²SCAN single point, 3 runs (16 atoms, spin-polarised, light settings): from 21 s (100 k-points) to 33 s (144 k-points) on 16 vCPUs (AMD EPYC), summing to 77 s.", "r²SCAN relaxation, 2 runs (8 atoms, 200 k-points, spin-polarised, 6 steps): 24 s each on 16 vCPUs (AMD EPYC).", "r²SCAN single point with band energies (8 atoms, 240 k-points, bands at 254 k-points): 19 s on 16 vCPUs (AMD EPYC).", "Together these used 56 vCPU-minutes."]}}